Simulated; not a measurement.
{"formula": "Nb3Al2C", "space_group": "P4_132", "property": "dilute substitutional solute", "of": {"solute": "Sn"}, "method": {"name": "r²SCAN supercell, relaxed in a fixed cell and corrected for its strain", "program": "dft", "known_error": "In pure non-magnetic metals, plain r²SCAN missed 22 measured heats of solution by 0.13 eV on average and up to 0.5, 32 changes of volume by 0.6 Å³ and up to 3.8, with transition metals' the worst, and 18 bindings with a vacancy by 0.07 eV and up to 0.2, and all three heats at saturation were 0.3 to 0.7 eV too high; no compound was checked."}, "notes": ["One atom of Sn took the place of one of Al or Nb or C in a supercell of 48 atoms that repeats every 10.0 Å, and the atoms were relaxed in the fixed cell. Each of three unlike sites was calculated."], "values": {"replaces": "Al", "heat_of_solution_from_its_element_eV": 0.22, "chemical_potential_of_the_replaced_atom_for_that_heat_from_its_element_eV": -0.69, "heat_of_solution_at_saturation_eV": 0.4, "change_of_volume_Å3_per_solute_atom": 3.9}, "structure": {"cell": {"a": 7.095}, "sites": [["Nb", "12d", 0.125, 0.2056, 0.4556], ["Al", "8c", 0.0708, 0.0708, 0.0708], ["C", "4a", 0.375, 0.375, 0.375]], "relaxed_in": "r²SCAN", "starting_structure": "a calculated one from the Materials Project"}, "ground_state": {"method": "r²SCAN", "program": "dft", "energy_above_hull_meV_per_atom": 0, "magnetic_order": "none"}, "notes_on_the_results": {"notes": ["Its heat of solution on Al is 0.22 eV, counted from grey Sn (space group Fd-3m). That is for the growth of the host that favours the solute most, with a chemical potential, counted from the element at 0 K, of −0.69 eV for Al, in equilibrium with solid Nb₂Al from the Materials Project and solid Nb₂C from the Materials Project. The heat would be 3.08 eV on Nb and 4.53 eV on C, in the growth that favours each. So those differences needn't be site preferences. The Sn prefers the site of Al to that of Nb by 3.13 eV where the host is grown poorest in Al, the site of Al to that of Nb by 2.65 eV where it is poorest in Nb, and the site of Al to that of Nb by 2.94 eV where it is poorest in C. At saturation the heat on Al is 0.40 eV, with chemical potentials, counted from the elements at 0 K, of −0.01 eV for Sn and −0.52 eV for Al, in equilibrium with solid NbAl₃ from the Materials Project, solid Nb₂SnC from the Materials Project and solid Nb₅AlSn₂ (structure by analogy). That heat depends on how stable solid Nb₅AlSn₂ really is, for which only a predicted structure was used. The higher the heat at saturation, the less dissolves. r²SCAN puts grey tin about 0.1 eV too low beside the metal, which raises a heat that is counted from it.", "With the Sn on Al, relaxing moves the nearest atoms: 3 Al by 0.09 Å outwards; 9 Nb by 0.02 Å outwards. The Sn ends 0.02 Å off the site, and as nearest neighbours has 3 Al at 2.72 Å and 9 Nb at 2.96 to 3.05 Å. By the cell's stress and the host's bulk modulus, each atom of Sn would swell the crystal by 3.9 Å³, or 26% of a mean atom's volume. This state has no moments, and no run started with one on the solute.", "On Nb the Sn would change the volume by +3.5 Å³, and has 2 C at 2.34 Å. On C it would change the volume by +29.9 Å³, and has 6 Nb at 2.54 Å.", "No site between the atoms was calculated. Each cell was relaxed again after the Sn had been pushed 0.3 Å off its place, so that no symmetry could hold it. That gained no more than 0.02 eV. A lower form may still have been missed. Zero-point motion and the entropy of vibrations are left out."]}, "run_times": {"this_property": ["Choice of a supercell: 2 s on 16 vCPUs (Intel Xeon).", "r²SCAN single point, 9 runs: from 13 s (24 atoms, 432 k-points) to 1.9 min (48 atoms, 6×6×6 k-mesh) on 16 vCPUs (AMD EPYC), summing to 6.2 min.", "r²SCAN relaxation in a fixed cell, 9 runs (48 atoms, 3×3×3 k-mesh): from 18 s (5 steps) to 59 s (6 steps) on 16 vCPUs (AMD EPYC), summing to 4.9 min.", "Together these used 3.0 vCPU-hours.", "Its runs, timed or not, include those on the perfect crystal, but not any shared ones behind its elements' energies and its competing phases."]}}